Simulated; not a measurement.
{"formula": "Sr2ZnUO6", "space_group": "P2_1/c", "property": "relaxed structure and formation energy", "method": {"name": "r²SCAN", "program": "dft", "known_error": "On compounds of Pa to Cm in our tests, with or without rVV10, it missed over 50 measured formation enthalpies by 0.07 to 0.08 eV per atom and 147 volumes by 2.2% on average."}, "notes": ["A learned potential took the relaxation's first steps, and DFT finished it. No distortion of lower symmetry was looked for, except any that an order of spins or orbitals brings, so the crystal may be unstable against one.", "The values with spin–orbit coupling rest on a further run, with no atom moved. All the others leave it out. With Pa to Cm we haven't tested the coupling's effect on the formation energy against measurement, and it can differ much between functionals and between programs.", "The hull is built from a list of measured and predicted phases of these elements, in the same method. Most of those were relaxed by a learned potential and then loosely by DFT, which in a few left the potential's cell as it was.", "In our tests the cohesive energies of Th to Cm missed by up to 1 eV per atom.", "A label such as O1 counts that element's sites, in the structure's order.", "Our list of phases has no other structure of this formula, so none was compared.", "Uranium has no stable isotope, so this crystal is radioactive.", "Where empty 5f levels set the gap, that in r²SCAN can be far narrower than a hybrid functional's, and we haven't tested it against measurement.", "With spin–orbit coupling a gap in r²SCAN is usually too narrow, so it needn't be nearer the real one than the gap without."], "structure": {"cell": {"a": 5.797, "b": 5.835, "c": 10.01, "beta": 125.14}, "sites": [["Sr", "4e", 0.2407, 0.0356, 0.7484], ["Zn", "2a", 0, 0, 0], ["U", "2d", 0.5, 0, 0.5], ["O", "4e", 0.1769, 0.2097, 0.4618], ["O", "4e", 0.2496, 0.7161, 0.459], ["O", "4e", 0.3279, 0.0189, 0.252]], "relaxed_in": "r²SCAN", "before_relaxation": {"source": "a calculated one from the Materials Project", "space_group": "P2_1/c", "cell": {"a": 5.848, "b": 5.919, "c": 10.125, "beta": 125.28}, "sites": [["Sr", "4e", 0.2441, 0.0381, 0.749], ["Zn", "2a", 0, 0, 0], ["U", "2d", 0.5, 0, 0.5], ["O", "4e", 0.1747, 0.2007, 0.464], ["O", "4e", 0.2602, 0.7121, 0.4605], ["O", "4e", 0.3254, 0.0213, 0.2521]]}}, "values": {"formation_energy_eV_per_atom": -3.013, "energy_above_hull_meV_per_atom": 35, "cohesive_energy_eV_per_atom": 5.77, "band_gap_eV": 1.98, "gap_is_direct": true, "least_direct_gap_eV": 1.98, "density_g_per_cm3": 6.89, "volume_Å3_per_atom": 13.85, "magnetic_order": "none", "formation_energy_with_spin_orbit_eV_per_atom": -3.04, "band_gap_with_spin_orbit_eV": 1.71, "least_direct_gap_with_spin_orbit_eV": 1.73, "dimensions_of_bonding": 3, "is_polar": false, "nearest_neighbours_Å": {"U–O": 2.08, "Zn–O": 2.11, "Sr–O": 2.52}, "neighbours": {"Sr": "10 O (8 at 2.52 to 2.91 and 2 at 3.27 to 3.31 Å) [2 more O at 3.47 to 3.49 Å]", "Zn": "6 O (2 at 2.11 and 4 at 2.13 Å) [ZnO₆ octahedron]", "U": "6 O at 2.08 Å [UO₆ octahedron]", "O1": "1 U at 2.08 Å, 1 Zn at 2.13 Å and 3 Sr (1 at 2.54, 1 at 2.80 and 1 at 2.86 Å)", "O2": "1 U at 2.08 Å, 1 Zn at 2.13 Å and 3 Sr (1 at 2.55, 1 at 2.77 and 1 at 2.91 Å)", "O3": "1 U at 2.08 Å, 1 Zn at 2.11 Å and 4 Sr (2 at 2.52 to 2.64 and 2 at 3.27 to 3.31 Å)"}, "shortest_distances_of_other_pairs_Å": {"Sr–Zn": 3.39, "Sr–U": 3.4}, "lowest_mixture_of_other_formulas": [{"formula": "Sr2UO5", "space_group": "P2_1/c", "share_of_atoms": 0.8, "formation_energy_eV_per_atom": -3.401, "structure_is_from": "the Materials Project"}, {"formula": "ZnO", "space_group": "P6_3mc", "share_of_atoms": 0.2, "formation_energy_eV_per_atom": -1.636, "structure_is_from": "the Materials Project"}], "energy_above_that_mixture_meV_per_atom": 35}, "notes_on_the_results": {"notes": ["Through its 10 O, Sr shares faces with 2 Sr, 2 Zn and 2 U, edges with 4 Sr, 2 Zn and 2 U, and corners with 8 Sr. Through its 6 O, Zn shares faces with 4 Sr, edges with 4 Sr, and corners with 6 U. Through its 6 O, U shares faces with 4 Sr, edges with 4 Sr, and corners with 6 Zn.", "The formation energy is relative to fcc Sr (ferromagnetic in r²SCAN, unlike the real metal; the moments lower that metal by about 8 meV per Sr atom), hcp Zn, α-U and O₂ molecules.", "The relaxed crystal is itself among the listed phases, one from the Materials Project, and the Materials Project or the COD lists a sample in its space group.", "No moments survive from a start with parallel spins.", "The band gap is direct, at the zone-boundary point k = (0.5, 0, 0). Here k is in the reciprocal axes of the conventional cell."]}, "run_times": {"relaxation_and_ground_state": ["r²SCAN single point, 2 runs (20 atoms): 11 s (24 k-points) and 44 s (36 k-points, spin-polarised) on 4 vCPUs (AMD EPYC).", "r²SCAN single point (20 atoms, 150 k-points): 14 s on 16 vCPUs (AMD EPYC).", "r²SCAN relaxation (20 atoms, 36 k-points, 7 steps): 56 s on 16 vCPUs (Intel Xeon).", "r²SCAN single point with band energies, 3 runs (20 atoms, 36 k-points): from 7 s (bands at 30 k-points) to 14 s (bands at 98 k-points) on 16 vCPUs (AMD EPYC), summing to 31 s.", "r²SCAN+SOC single point with band energies, 2 runs (20 atoms, 24 k-points): 44 s (bands at 13 k-points) and 8.2 min (with a search for the band edges over many further k-points) on 16 vCPUs (AMD EPYC).", "Together these used 2.9 vCPU-hours."]}}